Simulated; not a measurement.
{"formula": "PdS2O7", "space_group": "P2_1/c", "property": "lattice thermal conductivity", "of": {"temperature_K": 300}, "method": {"name": "the phonons' Boltzmann equation with three-phonon, four-phonon and isotope scattering but none by spins, and wave-like tunnelling between branches, on forces from r²SCAN", "program": "The DFT code, and phono3py 4.13, with our own scripts for the force constants, the four-phonon rates and the isotopes' scattering", "known_error": "In our test of r²SCAN near 300 K on 44 crystals that are bonded in three dimensions, it lay typically 13% above single crystals' measured values and 50% above polycrystals', and one in ten was off by a factor of 2. None of those was a metal or a magnet, or held hydrogen. Our first tests had four-phonon rates from the quartic constants alone. With this record's method, on r²SCAN's or r²SCAN+rVV10's forces from the DFT code, 68 crystals' conductivities near 300 K lay a median of 12% above their measured values, and missed them by a factor of 1.3 on average. Most of those have no molecular ion."}, "notes": ["The crystal is taken as perfectly ordered, and any mixing of its elements on one kind of site, as in a solid solution, would usually lower the conductivity, and greatly if their masses differ widely.", "The conductivity is a mean over directions, for the perfect lattice as it is at 0 K, whether or not that survives to this temperature.", "The force constants were fitted to the forces in 70 randomly displaced supercells, with Born charges found by perturbation theory with PBEsol+U, on the crystal as relaxed in that, with a U of 3.5 eV on Pd.", "The forces are those of the antiferromagnetic state that was calculated, at 0 K. Heat that the spins carry is left out, and so is their scattering of phonons. That scattering would lower the lattice's part, above all where the spins are disordered. In our test at 300 K, MnF₂, MnO and MnTe, and NiO and Fe₂O₃ with a U, came out at 0.7 to 1.4 times their measured conductivities, but Cr₂O₃ at 3.4 times.", "The strongest bonds set the cubic forces' share, which says little of a loosely held atom.", "The carriers' medians are weighted by the heat that each mode carries, and that of the free path needn't be the product of the other two. These medians follow whichever modes still carry the heat, so more scattering can raise them.", "Branches are counted from the lowest at each wavevector.", "The phonons' mesh has 105 wavevectors, and a listed mode's share of the heat is that of all its equivalent wavevectors together. The modes nearest Γ also stand for the longer waves that the mesh misses, so their shares, and those of the lowest frequencies, depend on the mesh.", "Tunnelling between branches is in the conductivity, and is left out of the shares of the heat and of the medians.", "The grains' walls are taken to scatter every phonon. The values by axis within one grain have the bulk crystal's tunnelling.", "An element's sites are numbered in the order in which the structure lists them.", "The heat capacity and the diffusivity too are the vibrations' alone.", "Wavevectors q are in the reciprocal axes of the conventional cell.", "The remaining notes are on the crystal's structure and ground state.", "r²SCAN can choose the wrong magnetic order, or give one to a crystal that really has none."], "caution": "The crystal's structure or ground state is in some doubt; see the notes after the results.", "values": {"conductivity_W_per_m_K": 2.4, "conductivity_by_axis_W_per_m_K": {"a": 3.0, "b": 1.9, "c": 2.2}, "principal_conductivities_W_per_m_K": [1.9, 2.2, 3.1], "isotopically_pure_conductivity_W_per_m_K": 2.4, "conductivity_in_100_nm_grains_W_per_m_K": 1.8, "conductivity_by_axis_within_one_100_nm_grain_W_per_m_K": {"a": 2.3, "b": 1.5, "c": 1.6}, "frequency_below_which_heat_is_carried_in_100_nm_grains_cm-1": {"50%": 49, "90%": 109}, "percent_of_heat_by_the_lowest_three_branches_in_100_nm_grains": 62, "lattice_thermal_diffusivity_mm2_per_s": 1.2, "isochoric_heat_capacity_MJ_per_m3_K": 2.03, "heat_carriers": {"median_free_path_nm": 33, "median_speed_km_per_s": 2.2, "median_lifetime_ps": 12, "percent_of_heat_capacity_that_carries_half_the_heat": 0.76}, "frequency_below_which_heat_is_carried_cm-1": {"50%": 41, "90%": 94}, "percent_of_heat_by_frequency_cm-1": {"0 to 20": 11, "20 to 40": 38, "40 to 60": 25, "60 to 80": 12, "80 to 100": 6, "100 to 120": 2, "120 to 140": 1, "over 140": 5}, "percent_of_heat_by_branch": {"1": 32, "2": 24, "3": 15, "4": 5, "5": 5, "6": 1, "7 to 120": 17}, "modes_that_carry_the_most_heat": [{"branch": 1, "at": "q = (0, 0, 1/5)", "equivalent_wavevectors": 2, "frequency_cm-1": 19, "speed_km_per_s": 2.3, "lifetime_ps": 71, "percent_of_heat": 4.5}, {"branch": 2, "at": "q = (1/7, 1/3, −1/5)", "equivalent_wavevectors": 4, "frequency_cm-1": 30, "speed_km_per_s": 2.6, "lifetime_ps": 23, "percent_of_heat": 3.6}, {"branch": 2, "at": "q = (0, 0, 1/5)", "equivalent_wavevectors": 2, "frequency_cm-1": 20, "speed_km_per_s": 2.7, "lifetime_ps": 43, "percent_of_heat": 3.5}, {"branch": 1, "at": "q = (1/7, 1/3, −1/5)", "equivalent_wavevectors": 4, "frequency_cm-1": 27, "speed_km_per_s": 2.2, "lifetime_ps": 31, "percent_of_heat": 3.3}, {"branch": 3, "at": "q = (1/7, 0, −1/5)", "equivalent_wavevectors": 2, "frequency_cm-1": 35, "speed_km_per_s": 3.6, "lifetime_ps": 18, "percent_of_heat": 3.1}, {"branch": 1, "at": "q = (1/7, 0, −1/5)", "equivalent_wavevectors": 2, "frequency_cm-1": 23, "speed_km_per_s": 2.7, "lifetime_ps": 28, "percent_of_heat": 2.8}, {"branch": 1, "at": "q = (0, 1/3, 0)", "equivalent_wavevectors": 2, "frequency_cm-1": 17, "speed_km_per_s": 2.1, "lifetime_ps": 47, "percent_of_heat": 2.7}, {"branch": 2, "at": "q = (0, 1/3, 0)", "equivalent_wavevectors": 2, "frequency_cm-1": 28, "speed_km_per_s": 2.8, "lifetime_ps": 24, "percent_of_heat": 2.4}], "heat_capacity_weighted_anharmonic_linewidth_percent_of_frequency": 2.4, "cubic_forces_at_classical_thermal_displacements_percent_of_harmonic": 14, "four_phonon_percent_of_heat_carrying_phonons_scattering": 8, "tunnelling_percent_of_conductivity": 11}, "structure": {"cell": {"a": 5.075, "b": 12.904, "c": 9.429, "beta": 121.2}, "sites": [["Pd", "4e", 0.1268, 0.1505, 0.3309], ["S", "4e", 0.2795, 0.6885, 0.5836], ["S", "4e", 0.3704, 0.0226, 0.6953], ["O", "4e", 0.0061, 0.1818, 0.0747], ["O", "4e", 0.1948, 0.5167, 0.2664], ["O", "4e", 0.22, 0.1091, 0.5829], ["O", "4e", 0.2516, 0.7484, 0.7057], ["O", "4e", 0.3167, 0.5676, 0.6465], ["O", "4e", 0.4461, 0.2112, 0.922], ["O", "4e", 0.4808, 0.5566, 0.1303]], "relaxed_in": "r²SCAN", "starting_structure": "a calculated one from the Materials Project"}, "ground_state": {"method": "r²SCAN", "program": "dft", "energy_above_hull_meV_per_atom": 0, "magnetic_order": "antiferromagnetic"}, "notes_on_the_results": {"notes": ["The isotopes' scattering is by Tamura's formula, with each atom's density of modes from our own sum over 8,333 wavevectors, in place of phono3py's widths.", "The four-phonon rates are our own sum of the golden rule. Beside the quartic constants, their amplitude has the cubic ones in second order, which cancel much of the quartic term where stiff bonds swing.", "Resonances, which the three-phonon rates already count, are subtracted from the four-phonon ones, and a rate that then falls below zero is set to zero.", "The direction of the lowest principal value lies along b.", "The conductivity along b may not be converged, since the mesh of phonons has no more wavevectors along b than the coarser one that checks it.", "The conductivity would be 8% higher without four-phonon scattering, and 1% higher in the relaxation-time approximation.", "Our own correction for the longest sound waves, which phono3py's mesh samples poorly, gives 18% of the conductivity.", "Tunnelling isn't calculated again for the mean values without four-phonon scattering, with one isotope of each element and in grains, but is held at 0.26 W/(m K).", "By the fitted force constants, the lowest optical mode at Γ is 51 cm⁻¹, with 54% of its kinetic energy on O (15% on O4 and 13% on O1), 30% on Pd and 16% on S (13% on S1); and the lowest mode of the waves that double the cell, at q = (0, 1/2, 0), is 26 cm⁻¹, moving the atoms mostly along c, with 41% of its kinetic energy on O, 37% on Pd and 22% on S (11% on S2 and 11% on S1). Under 40 cm⁻¹ the fit can be off by tens of cm⁻¹, and can hide a weak instability.", "A separate calculation of its harmonic spectrum, by frozen waves, found no imaginary mode at its own wavevectors.", "The remaining notes are on the crystal's structure and ground state.", "Without a U, the gap in r²SCAN of a compound with moments on an open d shell can be several times too narrow."]}, "run_times": {"this_property": ["Drawing of randomly displaced supercells: 7 s on 4 vCPUs (AMD EPYC).", "r²SCAN single point, 74 runs (spin-polarised): from 17 s (120 atoms, 2 k-points) to 2.6 min (200 atoms, 6 k-points) on 16 vCPUs (AMD EPYC), summing to 56 min.", "PBEsol+U single point, 2 runs (40 atoms, spin-polarised): 22 s (24 k-points) and 57 s (80 k-points) on 16 vCPUs (AMD EPYC).", "PBEsol+U relaxation (40 atoms, 24 k-points, spin-polarised, 9 steps): 60 s on 16 vCPUs (AMD EPYC).", "PBEsol+U single point with band energies, 2 runs (40 atoms, 80 k-points, spin-polarised): 86 s (bands at 36 k-points) and 2.4 min (bands at 56 k-points) on 16 vCPUs (AMD EPYC).", "PBEsol+U DFPT permittivity and Born charges with their ground state (40 atoms, 36 k-points, 144-point k-mesh for the field's response in a reduced basis, spin-polarised): 13 min on 16 vCPUs (AMD EPYC).", "phono3py and our own script, phonon Boltzmann transport with three-phonon scattering and randomly sampled four-phonon processes, after a fit of force constants to given forces (40 atoms, 105 three-phonon q-points): 21 min on 16 vCPUs (AMD EPYC).", "Together these used 26 vCPU-hours."]}}